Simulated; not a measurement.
{"series": "Exchange of X in ZnX2 with HF, in the gas", "what_changes": "the ligand X", "about": "These values are gathered from the members' own records, and the series may have further members that aren't given here. A pair of members is compared in the methods that have both. The methods disagree on it if two put it in opposite orders, each by more than any stated margin, and it's otherwise too close to tell if one is within that margin. Signs are counted likewise. A percentage is null where the mean size is within the margin. Agreement between methods doesn't show that they're right.", "quantities": [{"quantity": "the reaction's enthalpy at 298 K, in kJ/mol", "methods_and_checks": ["Single points, in Gaussian bases, on PBE0-D3(BJ) structures, with shared vibrational and spin–orbit terms. CCSD(T) is in a triple-zeta basis, with MP2's correction to quadruple zeta. A member may never have been made. The check that follows covers only the members that are marked as within it. On 30 measured exchange enthalpies (nearly all the mean, per ligand, of replacing all of a centre's halides, methyls or hydrides with HF or water), ωB97M-V is off by a mean of 5 kJ/mol (11%), and passes the marks that were set beforehand."], "members": [{"member": "ZnH2 (X = H)", "ωB97M-V": -71.6, "PBE0-D3(BJ)": -67.8, "r²SCAN-D4": -81.9, "ωB97M(2)": -74.1, "CCSD(T)": -73.3}, {"member": "ZnMe2 (X = Me)", "ωB97M-V": -102.4, "PBE0-D3(BJ)": -98.6, "r²SCAN-D4": -109.1, "ωB97M(2)": -102.4, "CCSD(T)": -95.7}, {"member": "ZnEt2 (X = Et)", "ωB97M-V": -116.6, "PBE0-D3(BJ)": -112.3, "r²SCAN-D4": -122.4, "ωB97M(2)": -115.7, "CCSD(T)": -106.6}, {"member": "Zn(iPr)2 (X = iPr, isopropyl)", "ωB97M-V": -125.5, "PBE0-D3(BJ)": -120.7, "r²SCAN-D4": -130.3, "ωB97M(2)": -123.7, "CCSD(T)": -112.9}, {"member": "ZnCl2 (X = Cl)", "ωB97M-V": 59.0, "PBE0-D3(BJ)": 63.8, "r²SCAN-D4": 56.5, "ωB97M(2)": 57.9, "CCSD(T)": 59.9}, {"member": "ZnBr2 (X = Br)", "ωB97M-V": 73.2, "PBE0-D3(BJ)": 79.8, "r²SCAN-D4": 70.3, "ωB97M(2)": 76.4, "CCSD(T)": 76.8}, {"member": "ZnI2 (X = I)", "ωB97M-V": 79.8, "PBE0-D3(BJ)": 88.4, "r²SCAN-D4": 77.2, "ωB97M(2)": 84.5, "CCSD(T)": 83.4}, {"member": "Zn(NMe2)2 (X = NMe2, dimethylamido)", "ωB97M-V": -59.6, "PBE0-D3(BJ)": -55.8, "r²SCAN-D4": -59.2, "ωB97M(2)": -54.6, "CCSD(T)": -45.6}, {"member": "Zn(NEtMe)2 (X = NEtMe, ethylmethylamido)", "ωB97M-V": -55.7, "PBE0-D3(BJ)": -52.2, "r²SCAN-D4": -54.9, "ωB97M(2)": -50.9, "CCSD(T)": -40.5}, {"member": "Zn(NEt2)2 (X = NEt2, diethylamido)", "ωB97M-V": -51.2, "PBE0-D3(BJ)": -48.3, "r²SCAN-D4": -50.7, "ωB97M(2)": -46.9, "CCSD(T)": -35.5}, {"member": "Zn(OMe)2 (X = OMe, methoxo)", "ωB97M-V": -38.3, "PBE0-D3(BJ)": -35.8, "r²SCAN-D4": -36.7, "ωB97M(2)": -34.5, "CCSD(T)": -29.0}, {"member": "Zn(OEt)2 (X = OEt, ethoxo)", "ωB97M-V": -34.0, "PBE0-D3(BJ)": -31.2, "r²SCAN-D4": -31.7, "ωB97M(2)": -30.1, "CCSD(T)": -23.0}, {"member": "Zn(OiPr)2 (X = OiPr, isopropoxo)", "ωB97M-V": -31.0, "PBE0-D3(BJ)": -28.5, "r²SCAN-D4": -28.8, "ωB97M(2)": -26.3, "CCSD(T)": -18.0}, {"member": "Zn(OtBu)2 (X = OtBu, tert-butoxo)", "ωB97M-V": -30.7, "PBE0-D3(BJ)": -28.7, "r²SCAN-D4": -29.1, "ωB97M(2)": -25.4, "CCSD(T)": -16.6}, {"member": "Zn(acac)2 (X = acac, acetylacetonato)", "ωB97M-V": 58.2, "PBE0-D3(BJ)": 55.5, "r²SCAN-D4": 56.8, "ωB97M(2)": 63.8, "CCSD(T)": 75.2}], "agreement": {"margin": 4.0, "all methods": {"on_each_member's_sign": {"agree": 15, "disagree": 0}, "on_each_pair's_order": {"agree": 98, "disagree": 1, "too_close_to_tell": 6}}, "PBE0-D3(BJ) against ωB97M-V": {"on_each_member's_sign": {"agree": 15, "disagree": 0}, "on_each_pair's_order": {"agree": 99, "disagree": 0, "too_close_to_tell": 6}, "mean_difference": 3.6, "mean_absolute_difference_as_percent_of_the_mean_size": 6.0, "mean_absolute_difference_in_changes_between_members_as_percent_of_their_mean_size": 3.3}, "r²SCAN-D4 against ωB97M-V": {"on_each_member's_sign": {"agree": 15, "disagree": 0}, "on_each_pair's_order": {"agree": 100, "disagree": 0, "too_close_to_tell": 5}, "mean_difference": -1.84, "mean_absolute_difference_as_percent_of_the_mean_size": 4.7, "mean_absolute_difference_in_changes_between_members_as_percent_of_their_mean_size": 5.5}, "ωB97M(2) against ωB97M-V": {"on_each_member's_sign": {"agree": 15, "disagree": 0}, "on_each_pair's_order": {"agree": 99, "disagree": 0, "too_close_to_tell": 6}, "mean_difference": 2.96, "mean_absolute_difference_as_percent_of_the_mean_size": 5.2, "mean_absolute_difference_in_changes_between_members_as_percent_of_their_mean_size": 3.6}, "CCSD(T) against ωB97M-V": {"on_each_member's_sign": {"agree": 15, "disagree": 0}, "on_each_pair's_order": {"agree": 99, "disagree": 0, "too_close_to_tell": 6}, "mean_difference": 9.67, "mean_absolute_difference_as_percent_of_the_mean_size": 15.0, "mean_absolute_difference_in_changes_between_members_as_percent_of_their_mean_size": 8.7}}}, {"quantity": "the saddle point's enthalpy over the separate reactants at 298 K, in kJ/mol", "methods_and_checks": ["Single points, in Gaussian bases, on PBE0-D3(BJ) structures, with shared vibrational and spin–orbit terms. CCSD(T) is in a triple-zeta basis, with MP2's correction to quadruple zeta. A member may never have been made. The check that follows covers only the members that are marked as within it. A check on 9 measured activation energies (of β-hydride elimination from alkyls of B, Al and Ga, and of the decay of SiH4, Si2H6 and GeH4) missed its marks, as only 5 gave a saddle in PBE0. With ωB97M-V added for such saddles, 9 of the same cases give one, and ωB97M-V is off by a mean of 10 kJ/mol (6.3%), and most on Si2H6, whose saddle lies under its products. Its changes between like molecules are 83% off, and too few are clear for a verdict. Any complex of the two reactants isn't calculated here. Where a Lewis acid meets a base such as NH3 or H2O, the barrier from their complex can be higher by 100 kJ/mol or more."], "members": [{"member": "ZnH2 (X = H)", "ωB97M-V": 32.2, "PBE0-D3(BJ)": 25.1, "r²SCAN-D4": 12.4, "ωB97M(2)": 33.7, "CCSD(T)": 31.8}, {"member": "ZnMe2 (X = Me)", "ωB97M-V": 35.5, "PBE0-D3(BJ)": 28.8, "r²SCAN-D4": 18.2, "ωB97M(2)": 39.9, "CCSD(T)": 38.7}, {"member": "ZnEt2 (X = Et)", "ωB97M-V": 30.1, "PBE0-D3(BJ)": 23.4, "r²SCAN-D4": 13.1, "ωB97M(2)": 35.0, "CCSD(T)": 34.9}, {"member": "Zn(iPr)2 (X = iPr, isopropyl)", "ωB97M-V": 31.1, "PBE0-D3(BJ)": 25.2, "r²SCAN-D4": 14.7, "ωB97M(2)": 36.0, "CCSD(T)": 35.4}, {"member": "ZnCl2 (X = Cl)", "note": "In enthalpy the saddle lies below the separate products, so parting those takes more than this barrier.", "ωB97M-V": 33.3, "PBE0-D3(BJ)": 31.5, "r²SCAN-D4": 19.2, "ωB97M(2)": 34.7, "CCSD(T)": 32.2}, {"member": "ZnBr2 (X = Br)", "note": "In enthalpy the saddle lies below the separate products, so parting those takes more than this barrier.", "ωB97M-V": 47.2, "PBE0-D3(BJ)": 48.1, "r²SCAN-D4": 34.9, "ωB97M(2)": 50.9, "CCSD(T)": 48.6}, {"member": "ZnI2 (X = I)", "note": "In enthalpy the saddle lies below the separate products, so parting those takes more than this barrier.", "ωB97M-V": 61.5, "PBE0-D3(BJ)": 61.4, "r²SCAN-D4": 47.3, "ωB97M(2)": 66.0, "CCSD(T)": 62.9}, {"member": "Zn(OMe)2 (X = OMe, methoxo)", "note": "The saddle lies below the separate reactants, which first bind to each other. In enthalpy the saddle lies below the separate products, so parting those takes more than this barrier.", "ωB97M-V": -50.6, "PBE0-D3(BJ)": -53.0, "r²SCAN-D4": -59.0, "ωB97M(2)": -46.5, "CCSD(T)": -50.9}, {"member": "Zn(OEt)2 (X = OEt, ethoxo)", "note": "The saddle lies below the separate reactants, which first bind to each other. In enthalpy the saddle lies below the separate products, so parting those takes more than this barrier.", "ωB97M-V": -50.0, "PBE0-D3(BJ)": -52.2, "r²SCAN-D4": -58.3, "ωB97M(2)": -46.0, "CCSD(T)": -49.8}, {"member": "Zn(OiPr)2 (X = OiPr, isopropoxo)", "note": "The saddle lies below the separate reactants, which first bind to each other. In enthalpy the saddle lies below the separate products, so parting those takes more than this barrier.", "ωB97M-V": -51.7, "PBE0-D3(BJ)": -53.3, "r²SCAN-D4": -60.0, "ωB97M(2)": -47.0, "CCSD(T)": -50.1}, {"member": "Zn(OtBu)2 (X = OtBu, tert-butoxo)", "note": "The saddle lies below the separate reactants, which first bind to each other. In enthalpy the saddle lies below the separate products, so parting those takes more than this barrier.", "ωB97M-V": -53.0, "PBE0-D3(BJ)": -54.7, "r²SCAN-D4": -61.5, "ωB97M(2)": -47.9, "CCSD(T)": -50.7}, {"member": "Zn(acac)2 (X = acac, acetylacetonato)", "note": "In enthalpy the saddle lies below the separate products, so parting those takes more than this barrier.", "ωB97M-V": 5.2, "PBE0-D3(BJ)": 3.2, "r²SCAN-D4": -3.8, "ωB97M(2)": 11.6, "CCSD(T)": 11.0}], "agreement": {"margin": 4.0, "all methods": {"on_each_member's_sign": {"agree": 11, "disagree": 0, "too_close_to_tell": 1}, "on_each_pair's_order": {"agree": 50, "disagree": 0, "too_close_to_tell": 16}}, "PBE0-D3(BJ) against ωB97M-V": {"on_each_member's_sign": {"agree": 11, "disagree": 0, "too_close_to_tell": 1}, "on_each_pair's_order": {"agree": 51, "disagree": 0, "too_close_to_tell": 15}, "mean_difference": -3.11, "mean_absolute_difference_as_percent_of_the_mean_size": 8.1, "mean_absolute_difference_in_changes_between_members_as_percent_of_their_mean_size": 6.3}, "r²SCAN-D4 against ωB97M-V": {"on_each_member's_sign": {"agree": 11, "disagree": 0, "too_close_to_tell": 1}, "on_each_pair's_order": {"agree": 51, "disagree": 0, "too_close_to_tell": 15}, "mean_difference": -12.8, "mean_absolute_difference_as_percent_of_the_mean_size": 31.9, "mean_absolute_difference_in_changes_between_members_as_percent_of_their_mean_size": 10.0}, "ωB97M(2) against ωB97M-V": {"on_each_member's_sign": {"agree": 12, "disagree": 0}, "on_each_pair's_order": {"agree": 51, "disagree": 0, "too_close_to_tell": 15}, "mean_difference": 4.13, "mean_absolute_difference_as_percent_of_the_mean_size": 10.3, "mean_absolute_difference_in_changes_between_members_as_percent_of_their_mean_size": 3.1}, "CCSD(T) against ωB97M-V": {"on_each_member's_sign": {"agree": 12, "disagree": 0}, "on_each_pair's_order": {"agree": 50, "disagree": 0, "too_close_to_tell": 16}, "mean_difference": 1.93, "mean_absolute_difference_as_percent_of_the_mean_size": 5.6, "mean_absolute_difference_in_changes_between_members_as_percent_of_their_mean_size": 5.3}}}]}